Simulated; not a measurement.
{"formula": "K2NaNbOF5", "space_group": "I4mm", "property": "effective masses", "method": {"name": "r²SCAN without spin–orbit coupling or phonons, as the bare bands' conductivity masses, averaged over each edge's carriers at 300 K", "program": "The DFT code and BoltzTraP2 26.3.1"}, "notes": ["A carrier's mass is the harmonic mean over directions.", "The distance to the next band is the least at one k-point, among the states within 0.1 eV of the edge.", "The masses are averaged over magnetic domains.", "The moments are held in their order, which a real crystal may have lost at 300 K. Another order, even of nearly the same energy, can halve or double a heavy mass.", "Values are capped at 50 mₑ. A heavier mass is only rough, and the interpolation's noise can make it far too light.", "The remaining notes are on the crystal's structure and ground state.", "r²SCAN can choose the wrong magnetic order, or give one to a crystal that really has none."], "caution": "Some of these results are doubtful; see the notes after them.", "values": {"electron_mass_mₑ": 21, "electron_masses_by_direction_mₑ": {"in the ab plane": 29, "along c": 14}, "electron_density_of_states_mass_mₑ": 15, "effective_density_of_conduction_states_at_300_K_per_cm3": 1.4e+21, "distance_to_the_next_conduction_band_of_its_spin_eV": 0.0, "hole_mass_mₑ": "over 50", "hole_masses_by_direction_mₑ": {"in the ab plane": "over 50", "along c": "over 50"}, "hole_density_of_states_mass_mₑ": 30, "effective_density_of_valence_states_at_300_K_per_cm3": 4e+21, "distance_to_the_next_valence_band_of_its_spin_eV": "over 3"}, "structure": {"cell": {"a": 6.029, "c": 8.452}, "sites": [["K", "4b", 0, 0.5, 0], ["Na", "2a", 0, 0, 0.2384], ["Nb", "2a", 0, 0, 0.7566], ["O", "2a", 0, 0, 0.9666], ["F", "2a", 0, 0, 0.5042], ["F", "8c", 0.2401, 0.2401, 0.7266]], "relaxed_in": "r²SCAN", "starting_structure": "a calculated one from the Alexandria database"}, "ground_state": {"method": "r²SCAN", "program": "dft", "energy_above_hull_meV_per_atom": 30, "magnetic_order": "antiferromagnetic", "kind_of_order_is_decided_in_this_method": false}, "notes_on_the_results": {"notes": ["Holes: 540 mₑ in the ab plane and 310 along c, with a harmonic mean of 430. Their density-of-states mass, with all bands and valleys, is 29.6 mₑ. At the edge's own wavevector, the next band of its spin lies 4.56 eV lower. Among the states within 0.1 eV of the edge, that vertical distance falls to about 4.47 eV.", "The gap of these bands, 1.80 eV, is well under HSE06's, 3.27, so their edges may be other states than the real ones, or have other shapes.", "The magnetic cell is twice as large as the crystal's primitive cell. That folds the bands, so the next band can be the same one, brought from another wavevector.", "The remaining notes are on the crystal's structure and ground state.", "The magnetic order is undecided, since the lowest states are too close to rank with confidence.", "The gap depends on the order: in r²SCAN and on the same k-points, another state, with a net moment of 1.0 μB per formula unit, has a gap that is 0.06 eV narrower.", "Without a U, the gap in r²SCAN of a compound with moments on an open d shell can be several times too narrow."], "on_the_method": {"known_error": "We have no test on magnets or on bands as narrow as its electrons' and holes', whose masses depend strongly on the functional, and whose real carriers often hop as small polarons."}}, "run_times": {"this_property": ["r²SCAN single point with band energies, 4 runs (20 atoms, 108 k-points, spin-polarised): from 34 s (bands at 42 k-points) to 3.2 min (bands at 320 k-points) on 16 vCPUs (Intel Xeon), summing to 6.9 min.", "BoltzTraP2, band interpolation and Boltzmann transport (20 atoms, 10 bands, 101 irreducible k-points): 4 s on 4 vCPUs (Intel Xeon).", "Together these used 1.8 vCPU-hours."]}}